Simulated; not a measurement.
{"formula": "SrMn4O8", "space_group": "C2/m", "property": "refractive index and optical absorption", "method": {"name": "r²SCAN+U by independent particles, moved to HSE06's gap, without excitons, local fields, phonons or spin–orbit coupling", "program": "dft", "known_error": "We have no test on magnets, and in our tests on 54 other crystals with direct gaps over 1.2 eV, it missed the refractive index measured below the gap by 3% on average."}, "notes": ["In a magnet one shift for all transitions is crude, and those within an ion's own shell, which colour many such crystals, are missing.", "The onsets share the error of HSE06's gap. In our tests on 44 magnetic insulators of 3d metals, HSE06 missed the measured gap, mostly an edge of absorption, by 0.7 eV on average, and was usually too wide.", "Coordinates of k are in the reciprocal axes of the conventional cell.", "The remaining notes are on the crystal's structure and ground state.", "In our tests on oxides, the gap in r²SCAN with a U missed measured ones by 0.5 eV on average, and was about as often too wide as too narrow.", "r²SCAN+U can choose the wrong magnetic order, or give one to a crystal that really has none."], "caution": "Some of these results are doubtful; see the notes after them.", "structure": {"cell": {"a": 10.613, "b": 5.684, "c": 7.637, "beta": 128.12}, "sites": [["Sr", "2a", 0, 0, 0], ["Mn", "4h", 0, 0.2515, 0.5], ["Mn", "4i", 0.2589, 0, 0.5158], ["O", "4i", 0.0269, 0, 0.3559], ["O", "4i", 0.4806, 0, 0.6529], ["O", "8j", 0.2309, 0.2414, 0.3192]], "relaxed_in": "r²SCAN+U (U = 1.7 eV on Mn)", "starting_structure": "a calculated one from the Alexandria database"}, "values": {"refractive_index_at_long_wavelengths": 2.04, "electronic_permittivity": 4.16, "refractive_index_at_589_nm": 2.12, "refractive_index_at_589_nm_by_polarisation": {"at 51° from c": 1.91, "at 13° from a": 2.18, "along b": 2.26}, "birefringence_at_long_wavelengths": 0.309, "birefringence_at_589_nm": 0.352, "abbe_number": null, "onset_of_direct_absorption_at_1_per_μm_eV": 3.14, "onset_above_band_gap_eV": 0.62, "onset_of_direct_absorption_at_10_per_μm_eV": 4.44, "direct_absorption_at_589_nm_per_μm": 0, "efficiency_of_an_ideal_solar_cell_0.5_μm_thick_by_direct_absorption_percent": 2.3}, "ground_state": {"method": "r²SCAN+U", "program": "dft", "energy_above_hull_meV_per_atom": 28, "magnetic_order": "ferromagnetic", "kind_of_order_is_decided_in_this_method": false}, "notes_on_the_results": {"notes": ["Every transition is moved up by 1.50 eV, which makes the least direct gap 3.06 eV, as in HSE06. The band gap in HSE06 is 2.52 eV, and without phonons nothing is absorbed between the two.", "The transition across r²SCAN+U's least direct gap, at a point near k = (0, 0.27, 0.5), is weak: its Kane energy 2|p|²/m is 0.02 eV, as a mean over polarisations. The first transition at that point whose mean Kane energy is 1 eV or more lies 2.70 eV higher.", "Some polarisation reaches 1 per μm at 3.10 eV, and at 3.52 eV all of them do, a spread of 0.42 eV. The first polarisation lies at 6° from a and the last perpendicular to the ab plane, 82° apart.", "Up to 10 eV, the mean ε₂, smoothed, has peaks of 0.63 at 3.6 eV, 5.5 at 5.2 eV and 4.8 at 7.8 eV.", "The mean index rises by 0.0685 from 656 to 486 nm, for an Abbe number of 16.4, which doesn't count, since with phonons the crystal would absorb some of that light across its indirect gap.", "Sunlight (AM1.5G) offers 6.0 mA/cm² above the band gap of 2.52 eV, of which a film 500 nm thick on a mirror, with no reflection at its front, absorbs 1.1 by direct transitions. With only the radiative loss of a perfect absorber with that gap, a film's efficiency would be 2.3%. With so indirect a gap a real film also absorbs with a phonon's help, as silicon does, and could be far more efficient.", "The remaining notes are on the crystal's structure and ground state.", "The magnetic order is undecided, since the lowest states are too close to rank with confidence.", "The gap depends on the order: in r²SCAN+U and on the same k-points, another state, with opposed spins and no net moment, has a gap that is 0.09 eV wider."]}, "run_times": {"this_property": ["HSE06 single point with band energies (13 atoms, 45 k-points, bands at 7 k-points, spin-polarised): 27 s on 16 vCPUs (AMD EPYC).", "r²SCAN+U single point with independent-particle optics, 2 runs (13 atoms, 256 k-points, spin-polarised): 38 s (1 k-point for the optics, 44 empty bands) and 10 min (65 empty bands) on 16 vCPUs (AMD EPYC).", "Together these used 3.0 vCPU-hours."]}}